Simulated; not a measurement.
{"formula": "C2H9N5O7", "space_group": "P-1", "property": "relaxed structure and formation energy", "method": {"name": "r²SCAN+rVV10", "program": "dft", "known_error": "On molecular and organic crystals with hydrogen in our tests, none with a Hubbard U, it put 14 formation energies 0.1 eV per atom below their measured enthalpies, and made volumes 5% too small, on average. Its competing phases and elements may have used any of our builds. Put on one zero, their energies agreed within 0.13 meV per atom in nine of ten, but about one magnetic run in fifty ended in another state."}, "notes": ["The hull is built from a list of measured and predicted phases of these elements, in the same method. Most of those were relaxed by a learned potential and then loosely by DFT, which in a few left the potential's cell as it was.", "The formation energy leaves out zero-point energy, which matters with so much hydrogen, and in our tests those of compounds rich in N–H bonds lay 0.06 to 0.19 eV per atom below their measured enthalpies.", "The cohesive energy is relative to free atoms, and not to free molecules.", "An organic compound can lie far above the hull and still keep, since its bonds change only over high barriers.", "The groups are judged by their atoms' distances, and leave out bonds to metals.", "A label such as C1 counts that element's sites, in the structure's order.", "The formation energy is relative to graphite, H₂ molecules, O₂ molecules and N₂ molecules.", "Our list of phases has no other structure of this formula, so none was compared.", "In a crystal of molecules, the gap in r²SCAN+rVV10 was typically 35 to 45% narrower than by G₀W₀ in our tests."], "values": {"formation_energy_eV_per_atom": -0.295, "energy_above_hull_meV_per_atom": 591, "cohesive_energy_eV_per_atom": 3.79, "band_gap_eV": 2.05, "gap_is_direct": false, "least_direct_gap_eV": 2.11, "density_g_per_cm3": 1.91, "volume_Å3_per_atom": 8.13, "magnetic_order": "none", "covalent_groups_of_non_metals_per_formula_unit": {"C2H2N3O5": 1, "H4NO": 1, "H3NO": 1}, "dimensions_of_bonding": 0, "is_polar": false, "nearest_neighbours_Å": {"H–O": 1.0, "H–N": 1.02, "C–H": 1.09, "O–N": 1.24, "C–N": 1.28}, "neighbours": {"C1": "2 N at 1.39 and 1.41 Å and 1 C at 1.44 Å", "C2": "1 H at 1.09 Å, 1 N at 1.28 Å and 1 C at 1.44 Å (N–C–C 125°)", "H1": "1 C at 1.09 Å", "H2, H3, H4 and H6": "1 N at 1.02 to 1.04 Å, facing 1 O at 1.77 to 1.98 Å (N–H···O 138 to 174°)", "H5": "2 O at 1.13 and 1.28 Å (176° apart)", "H7": "1 N at 1.03 Å, facing 1 O at 2.17 Å (N–H···O 136°)", "H8": "1 O at 1.00 Å, facing 1 N at 1.71 Å (O–H···N 151°)", "H9": "1 N at 1.05 Å, facing 1 O at 1.70 Å (N–H···O 168°)", "O1": "1 H at 1.28 Å and 1 N at 1.40 Å", "O2, O4, O5 and O7": "1 N at 1.24 to 1.26 Å", "O3": "1 H at 1.00 Å and 1 N at 1.39 Å", "O6": "1 H at 1.13 Å and 1 N at 1.40 Å", "N1 and N5": "3 H at 1.02 to 1.05 Å and 1 O at 1.40 Å", "N2 and N3": "2 O at 1.24 to 1.26 Å (120 to 121° apart) and 1 C at 1.39 to 1.41 Å", "N4": "1 C at 1.28 Å and 1 O at 1.39 Å (C–N–O 112°)"}, "lowest_mixture_of_other_formulas": [{"formula": "NH4HCO3", "space_group": "Pccn", "share_of_atoms": 0.435, "formation_energy_eV_per_atom": -0.965, "structure_is_from": "the Materials Project"}, {"formula": "H2O", "space_group": "R-3", "share_of_atoms": 0.261, "formation_energy_eV_per_atom": -1.067, "structure_is_from": "the Materials Project"}, {"formula": "N2", "space_group": "P4_2/mnm", "share_of_atoms": 0.174, "formation_energy_eV_per_atom": -0.047, "structure_is_from": "the Materials Project"}, {"formula": "CO2", "space_group": "Pa-3", "share_of_atoms": 0.13, "formation_energy_eV_per_atom": -1.384, "structure_is_from": "the Materials Project"}], "energy_above_that_mixture_meV_per_atom": 591}, "measured": ["The calculation began from the structure of COD 7237158 (Yin et al., Journal of Materials Chemistry A, 2018, doi:10.1039/C8TA05394D).", "Measured: volume 8.56 Å³/atom (173 K, diffraction)."], "structure": {"cell": {"a": 3.586, "b": 8.983, "c": 12.519, "alpha": 109.01, "beta": 96.31, "gamma": 96.78}, "sites": [["C", "2i", 0.0566, 0.313, 0.1879], ["C", "2i", 0.1114, 0.2852, 0.0715], ["H", "2i", 0.0275, 0.8302, 0.989], ["H", "2i", 0.1499, 0.7936, 0.4861], ["H", "2i", 0.1494, 0.3146, 0.4611], ["H", "2i", 0.1833, 0.7726, 0.1857], ["H", "2i", 0.2097, 0.0299, 0.4166], ["H", "2i", 0.2391, 0.3302, 0.5994], ["H", "2i", 0.3166, 0.9662, 0.2132], ["H", "2i", 0.4431, 0.4247, 0.9091], ["H", "2i", 0.4274, 0.1227, 0.7152], ["O", "2i", 0.0488, 0.9067, 0.3306], ["O", "2i", 0.1826, 0.4699, 0.3799], ["O", "2i", 0.3006, 0.3286, 0.9194], ["O", "2i", 0.2713, 0.9395, 0.8729], ["O", "2i", 0.2972, 0.7883, 0.7001], ["O", "2i", 0.3589, 0.133, 0.4952], ["O", "2i", 0.4209, 0.5561, 0.2551], ["N", "2i", 0.1335, 0.2537, 0.5177], ["N", "2i", 0.1773, 0.8091, 0.7922], ["N", "2i", 0.2194, 0.45, 0.2786], ["N", "2i", 0.3026, 0.3859, 0.0371], ["N", "2i", 0.2939, 0.8789, 0.2494]], "relaxed_in": "r²SCAN+rVV10", "before_relaxation": {"source": "a measured one from the Crystallography Open Database", "space_group": "P-1", "cell": {"a": 3.713, "b": 9.097, "c": 12.626, "alpha": 108.75, "beta": 96.5, "gamma": 98.41}, "sites": [["C", "2i", 0.0495, 0.3079, 0.1813], ["C", "2i", 0.0985, 0.2815, 0.0652], ["H", "2i", 0.026, 0.82, 0.9884], ["H", "2i", 0.095, 0.776, 0.475], ["H", "2i", 0.135, 0.301, 0.461], ["H", "2i", 0.198, 0.784, 0.2], ["H", "2i", 0.223, 0.035, 0.417], ["H", "2i", 0.25, 0.348, 0.584], ["H", "2i", 0.388, 0.95, 0.239], ["H", "2i", 0.406, 0.395, 0.905], ["H", "2i", 0.484, 0.138, 0.705], ["O", "2i", 0.0648, 0.9156, 0.3358], ["O", "2i", 0.1778, 0.4639, 0.372], ["O", "2i", 0.2822, 0.3247, 0.9148], ["O", "2i", 0.2868, 0.9417, 0.8788], ["O", "2i", 0.2949, 0.7951, 0.7071], ["O", "2i", 0.3736, 0.1482, 0.4999], ["O", "2i", 0.4204, 0.5484, 0.2489], ["N", "2i", 0.1475, 0.2628, 0.5172], ["N", "2i", 0.1842, 0.8139, 0.7991], ["N", "2i", 0.2146, 0.4436, 0.2712], ["N", "2i", 0.2923, 0.3822, 0.0331], ["N", "2i", 0.3162, 0.8767, 0.2616]]}}, "notes_on_the_results": {"notes": ["DFT reaches this structure both by itself and after a learned potential has taken the relaxation's first steps. No distortion of lower symmetry was looked for, except any that an order of spins or orbitals brings, so the crystal may be unstable against one.", "Its volume ends 5% smaller than in the measured structure from which it began. The calculation leaves out thermal and zero-point expansion.", "The strongest bonds, judged by their lengths, form separate C₂H₂O₅N₃ and H₇N₂O₂ groups, and the shortest contact between those is H–O at 1.70 Å. That joins two of one kind of part, and not parts of different kinds. Between atoms other than H it is O–N at 2.64 Å.", "The relaxed crystal is itself among the listed phases, and the Materials Project or the COD lists a sample in its space group.", "No moments survive from a start with parallel spins.", "The band gap is indirect, from the zone-boundary point k = (0.5, 0, 0) to the zone-boundary point k = (0, 0.5, −0.5). The least direct gap lies at the zone-boundary point k = (0.5, 0, 0). Here k is in the reciprocal axes of the conventional cell."]}, "run_times": {"relaxation_and_ground_state": ["The learned potential PET-MAD, first guess at the structure, which DFT may not use (46 atoms): 35 s on 4 vCPUs (AMD EPYC).", "r²SCAN+rVV10 single point, 2 runs (46 atoms, 32 k-points, spin-polarised): 12 to 13 s each on 16 vCPUs (AMD EPYC).", "r²SCAN+rVV10 relaxation, 4 runs (46 atoms): from 15 s (20 k-points, 6 steps) to 43 s (32 k-points, 17 steps) on 16 vCPUs (AMD EPYC), summing to 98 s.", "r²SCAN+rVV10 single point with band energies, 2 runs (46 atoms, 32 k-points): 11 s (bands at 45 k-points) and 27 s (bands at 132 k-points) on 16 vCPUs (AMD EPYC).", "Together these used 45 vCPU-minutes."]}}